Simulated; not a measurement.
{"series": "Permittivity and gap: a (hkl) superlattice of rutile TiO₂ and SiO₂, with 3 and 1 planes of cations in turn, stress-free", "what_changes": "the layers' plane", "about": "These values are gathered from the members' own records, and the series may have further members that aren't given here. A pair of members is compared in the methods that have both. The methods disagree on it if two put it in opposite orders, each by more than any stated margin, and it's otherwise too close to tell if one is within that margin. Signs are counted likewise. A percentage is null where the mean size is within the margin. Agreement between methods doesn't show that they're right.", "quantities": [{"quantity": "1000 over the static permittivity normal to the layers", "methods_and_checks": ["DFT in VASP at 0 K, in small ordered cells, from structures that the learned potential PET-MAD proposed. Each functional has its own relaxations. A ferroelectric cell's permittivity is that of one frozen domain. So a dopant or strain that makes it more polar can lower it here, and yet raise it at room temperature, by bringing the Curie point nearer. No such permittivity has a check against measurements. Of the checks against measurements that bear on such cells, r²SCAN+rVV10 passed 1 and missed 2, as the members' records say. None was of a superlattice. Undoped rutile TiO₂ is much too soft here. Its permittivity in r²SCAN+rVV10 is about 270 along a and 440 along c, against a measured 90 and 167 at room temperature, and 115 and 251 at 4 K (Samara and Peercy). So it probably turns polar too readily with strain or dopants. In PBEsol even the stress-free crystal distorts, by its vibration at (½, ½, ¼), which the real one doesn't."], "members": [{"note": "By formal charges, its ions' shifts give a polarisation in µC/cm² of 19.3 in r²SCAN+rVV10, 21.9 in PBEsol and 20.3 in the LDA. Its own record lists a doubt.", "r²SCAN+rVV10": 12.0, "PBEsol": 9.9, "LDA": 11.7}, {"r²SCAN+rVV10": 21.3, "PBEsol": 20.4, "LDA": 23.5}, {"r²SCAN+rVV10": 11.3, "PBEsol": 10.1, "LDA": 14.2}, {"note": "Its own record lists a doubt.", "r²SCAN+rVV10": 23.0, "PBEsol": 21.2, "LDA": 23.8}]}, {"quantity": "1000 over the mean static permittivity", "methods_and_checks": ["DFT in VASP at 0 K, in small ordered cells, from structures that the learned potential PET-MAD proposed. Each functional has its own relaxations. A ferroelectric cell's permittivity is that of one frozen domain. So a dopant or strain that makes it more polar can lower it here, and yet raise it at room temperature, by bringing the Curie point nearer. No such permittivity has a check against measurements. Of the checks against measurements that bear on such cells, r²SCAN+rVV10 passed 1 and missed 2, as the members' records say. None was of a superlattice. Undoped rutile TiO₂ is much too soft here. Its permittivity in r²SCAN+rVV10 is about 270 along a and 440 along c, against a measured 90 and 167 at room temperature, and 115 and 251 at 4 K (Samara and Peercy). So it probably turns polar too readily with strain or dopants. In PBEsol even the stress-free crystal distorts, by its vibration at (½, ½, ¼), which the real one doesn't."], "members": [{"note": "By formal charges, its ions' shifts give a polarisation in µC/cm² of 19.3 in r²SCAN+rVV10, 21.9 in PBEsol and 20.3 in the LDA. Its own record lists a doubt.", "r²SCAN+rVV10": 17.4, "PBEsol": 16.4, "LDA": 18.1}, {"r²SCAN+rVV10": 12.1, "PBEsol": 8.6, "LDA": 12.6}, {"r²SCAN+rVV10": 9.6, "PBEsol": 8.0, "LDA": 12.6}, {"note": "Its own record lists a doubt.", "r²SCAN+rVV10": 10.1, "PBEsol": 2.2, "LDA": 6.3}]}, {"quantity": "the permittivity between fields of ±1 MV/cm normal to the layers", "methods_and_checks": ["DFT in VASP at 0 K, in small ordered cells, from structures that the learned potential PET-MAD proposed. Each functional has its own relaxations. Of the checks against measurements that bear on such cells, r²SCAN+rVV10 passed none and missed 1, as the members' records say. None was of a superlattice."], "members": [{"note": "Its own record lists a doubt.", "r²SCAN+rVV10": 81.4, "PBEsol": 95.9, "LDA": 83.2}, {"r²SCAN+rVV10": 47.0, "PBEsol": 49.0, "LDA": 42.5}, {"r²SCAN+rVV10": 86.2, "PBEsol": 94.7, "LDA": 68.8}, {"note": "Its own record lists a doubt.", "r²SCAN+rVV10": 43.2, "PBEsol": 46.9, "LDA": 41.7}]}, {"quantity": "the gap, in eV", "methods_and_checks": ["DFT in VASP at 0 K, in small ordered cells, from structures that the learned potential PET-MAD proposed. Each functional has its own relaxations, but for the hybrids and any G₀W₀, which are on the r²SCAN+rVV10 structures. Of the checks against measurements that bear on such cells, HSE06 passed 1 and missed none, as the members' records say. None was of a superlattice."], "members": [{"note": "Its own record lists a doubt.", "r²SCAN+rVV10": 2.05, "PBEsol": 1.67, "LDA": 1.62, "HSE06": 3.26, "dielectric-dependent hybrid": 3.07}, {"r²SCAN+rVV10": 1.89, "PBEsol": 1.5, "LDA": 1.48, "HSE06": 3.11, "dielectric-dependent hybrid": 2.9}, {"r²SCAN+rVV10": 2.25, "PBEsol": 1.87, "LDA": 1.85, "HSE06": 3.48, "dielectric-dependent hybrid": 3.26}, {"note": "Its own record lists a doubt.", "r²SCAN+rVV10": 1.67, "PBEsol": 1.33, "LDA": 1.32, "HSE06": 2.9, "dielectric-dependent hybrid": 2.68}]}]}